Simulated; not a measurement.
{"formula": "Tl3Ba2PaO6", "space_group": "C2/m", "property": "spin–orbit splittings at the band edges", "method": {"name": "r²SCAN with spin–orbit coupling", "program": "dft", "known_error": "In our tests on 11 semiconductors with no atom heavier than tellurium, r²SCAN's split-off energies were typically 5% under the measured ones (in Carrier and Wei, arXiv:cond-mat/0403409), while its gaps are usually too narrow, and its spin splittings have had only one test against measurement (Sakano et al., arXiv:1205.3005)."}, "notes": ["The bands, and so the gap, were made self-consistent with spin–orbit coupling, with no atom moved.", "The crystal has an inversion, which with time reversal keeps every level twofold, so no band's spins are split.", "Coordinates of k are in the reciprocal axes of the conventional cell.", "The remaining notes are on the crystal's structure and ground state.", "Few compounds of Pa have been made, so a missing competing phase is likelier than usual.", "Where empty 5f levels set the gap, that in r²SCAN can be far narrower than a hybrid functional's, and we haven't tested it against measurement.", "With spin–orbit coupling a gap in r²SCAN is usually too narrow, so it needn't be nearer the real one than the gap without."], "values": {"r²SCAN_gap_without_the_coupling_eV": 2.31, "r²SCAN_gap_with_the_coupling_eV": 2.11, "valence_top_at": "near k = (0.22, 0, −0.1)", "conduction_bottom_at": "zone-boundary point k = (0, 1, 0.5)", "valence_spin_splitting_meV": 0, "valence_spin_splitting_coefficient_α_eV_Å": 0, "conduction_spin_splitting_meV": 0, "conduction_spin_splitting_coefficient_α_eV_Å": 0}, "structure": {"cell": {"a": 6.706, "b": 11.63, "c": 6.599, "beta": 108.78}, "sites": [["Tl", "2a", 0, 0, 0], ["Tl", "4g", 0, 0.3473, 0], ["Ba", "4h", 0, 0.1694, 0.5], ["Pa", "2d", 0, 0.5, 0.5], ["O", "4i", 0.2965, 0, 0.7211], ["O", "8j", 0.2012, 0.3651, 0.6761]], "relaxed_in": "r²SCAN", "starting_structure": "a calculated one from the Alexandria database"}, "ground_state": {"method": "r²SCAN", "program": "dft", "energy_above_hull_meV_per_atom": 68, "magnetic_order": "none"}, "notes_on_the_results": {"notes": ["Without the coupling, neither edge is a threefold level that lies clear of the other bands, so no split-off energy is given."]}, "run_times": {"this_property": ["r²SCAN+SOC single point with band energies (12 atoms, 36 k-points, with a search for the band edges over many further k-points): 16 s on 16 vCPUs (Intel Xeon)."]}}